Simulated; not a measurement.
{"formula": "Cs3LiNp3Se8", "space_group": "R-3m", "property": "relaxed structure and formation energy", "method": {"name": "r²SCAN+rVV10", "program": "dft", "known_error": "On compounds of Pa to Cm in our tests, with or without rVV10, it missed over 50 measured formation enthalpies by 0.07 to 0.08 eV per atom and 147 volumes by 2.2% on average."}, "notes": ["A learned potential took the relaxation's first steps, and DFT finished it. No distortion of lower symmetry was looked for, except any that an order of spins or orbitals brings, so the crystal may be unstable against one.", "The values with spin–orbit coupling rest on a further run, with no atom moved and the spins started along c. All the others leave it out. With Pa to Cm we haven't tested the coupling's effect on the formation energy against measurement, and it can differ much between functionals and between programs.", "The hull is built from a list of measured and predicted phases of these elements, in the same method. Most of those were relaxed by a learned potential and then loosely by DFT, which in a few left the potential's cell as it was.", "In our tests the cohesive energies of Th to Cm missed by up to 1 eV per atom.", "A label such as Se1 counts that element's sites, in the structure's order.", "The formation energy is relative to bcc Cs, bcc Li, α-Np and trigonal Se.", "Our list of phases has no other structure of this formula, so none was compared.", "A partly filled 5f shell has several states in r²SCAN, and a calculation can end in one that is up to 0.1 eV per atom above the lowest, with another gap and another ranking of the magnetic orders.", "The moments on neptunium are the spins alone, without the orbital moment, which opposes the spin and is usually as large or larger. The real moments on neptunium, and their order, may be quite different, or they may vanish.", "Neptunium has no stable isotope, so this crystal is radioactive.", "r²SCAN+rVV10 can choose the wrong magnetic order, or give one to a crystal that really has none."], "values": {"formation_energy_eV_per_atom": -1.571, "energy_above_hull_meV_per_atom": 60, "cohesive_energy_eV_per_atom": 4.26, "band_gap_eV": 0.9, "gap_is_direct": false, "least_direct_gap_eV": 0.97, "density_g_per_cm3": 5.75, "volume_Å3_per_atom": 33.69, "magnetic_order": "antiferromagnetic", "kind_of_order_is_decided_in_this_method": true, "net_moment_μB_per_formula_unit": 0.0, "formation_energy_with_spin_orbit_eV_per_atom": -1.57, "band_gap_with_spin_orbit_eV": 0.88, "dimensions_of_bonding": 3, "is_polar": false, "nearest_neighbours_Å": {"Np–Se": 2.81, "Li–Se": 2.92, "Cs–Se": 3.54}, "neighbours": {"Cs": "6 Se (2 at 3.54 and 4 at 3.63 Å)", "Li": "6 Se at 2.92 Å [LiSe₆ octahedron, angles 84 to 96°]", "Np": "6 Se (4 at 2.81 and 2 at 2.89 Å) [NpSe₆ octahedron, angles 85 to 95°]", "Se1": "3 Np at 2.89 Å and 3 Cs at 3.54 Å", "Se2": "2 Np at 2.81 Å, 1 Li at 2.92 Å and 2 Cs at 3.63 Å"}, "lowest_mixture_of_other_formulas": [{"formula": "CsLiNpSe3", "space_group": "Cmcm", "share_of_atoms": 0.4, "formation_energy_eV_per_atom": -1.631, "structure_is_from": "OQMD"}, {"formula": "CsNpSe2", "space_group": "P6_3/mmc", "share_of_atoms": 0.32, "formation_energy_eV_per_atom": -1.803, "structure_is_from": "Alexandria"}, {"formula": "CsNp2Se5", "space_group": "Cmcm", "share_of_atoms": 0.213, "formation_energy_eV_per_atom": -1.565, "structure_is_by_analogy": true}, {"formula": "Cs2Se3", "space_group": "Cmc2_1", "share_of_atoms": 0.067, "formation_energy_eV_per_atom": -1.013, "structure_is_from": "the Materials Project"}], "energy_above_that_mixture_meV_per_atom": 60}, "structure": {"cell": {"a": 8.368, "c": 25.001}, "sites": [["Cs", "9d", 0.5, 0, 0.5], ["Li", "3a", 0, 0, 0], ["Np", "9e", 0.5, 0, 0], ["Se", "6c", 0, 0, 0.27], ["Se", "18h", 0.1606, 0.8394, 0.6066]], "relaxed_in": "r²SCAN+rVV10", "before_relaxation": {"source": "a calculated one from the Alexandria database", "space_group": "R-3m", "cell": {"a": 8.413, "c": 25.245}, "sites": [["Cs", "9d", 0.5, 0, 0.5], ["Li", "3a", 0, 0, 0], ["Np", "9e", 0.5, 0, 0], ["Se", "6c", 0, 0, 0.2716], ["Se", "18h", 0.1598, 0.8402, 0.6074]]}}, "notes_on_the_results": {"notes": ["Through its 6 Se, Li shares edges with 6 Np. Through its 6 Se, Np shares edges with 2 Li and 4 Np. That count leaves out Cs.", "Its gap is called direct or indirect in the zone of the magnetic cell, which is twice as large as the crystal's primitive cell and folds its bands. r²SCAN puts the filled 5f levels of neptunium too high and the empty ones too low, so the real gap may be much wider than r²SCAN's."]}, "run_times": {"relaxation_and_ground_state": ["The learned potential PET-OMat, first guess at the structure, which DFT may not use (15 atoms): 10 s on 4 vCPUs (AMD EPYC).", "r²SCAN+rVV10 single point, 4 runs (15 atoms, spin-polarised): from 12 min (25 k-points, light settings) to 18 min (25 k-points) on 4 vCPUs (Intel Xeon), summing to 60 min.", "r²SCAN+rVV10 single point, 6 runs (spin-polarised): from 4.2 min (15 atoms, 25 k-points, light settings) to 37 min (30 atoms, 48 k-points) on 16 vCPUs (Intel Xeon), summing to 75 min.", "r²SCAN+rVV10 relaxation, with its SCF unconverged (15 atoms, 50 k-points, spin-polarised): 2.2 min on 16 vCPUs (Intel Xeon).", "r²SCAN+rVV10 relaxation (15 atoms, 50 k-points, spin-polarised, 5 steps): 15 min on 16 vCPUs (Intel Xeon).", "r²SCAN+rVV10 single point with band energies, 3 runs (30 atoms, spin-polarised): from 14 min (12 k-points, bands at 12 k-points) to 61 min (48 k-points, bands at 75 k-points) on 16 vCPUs (Intel Xeon), summing to 1.9 h.", "r²SCAN+rVV10+SOC single point with band energies, with its SCF unconverged (30 atoms, 12 k-points, bands at 12 k-points): 75 min on 16 vCPUs (Intel Xeon).", "r²SCAN+rVV10+SOC single point with band energies (30 atoms, 12 k-points, bands at 12 k-points): 90 min on 16 vCPUs (Intel Xeon).", "Together these used 104 vCPU-hours."]}}